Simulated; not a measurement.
{"series": "A free film of a compound in the phase tetragonal (P4₂/nmc) with (101) faces, 2 layers of cations thick, with its lattice free, bare", "what_changes": "the compound", "about": "These values are gathered from the members' own records, and the series may have further members that aren't given here. A pair of members is compared in the methods that have both. The methods disagree on it if two put it in opposite orders, each by more than any stated margin, and it's otherwise too close to tell if one is within that margin. Signs are counted likewise. A percentage is null where the mean size is within the margin. Agreement between methods doesn't show that they're right.", "quantities": [{"quantity": "the film's energy over the compound's usual crystal, in meV per cation", "methods_and_checks": ["Single points, in VASP unless another code is named, on r²SCAN+rVV10 structures that the learned potential PET-MAD searched, at 0 K with static nuclei. One-shot HSE06 is HSE06's energy and levels on r²SCAN+rVV10's orbitals, without self-consistency. r²SCAN+rVV10's bare surface energies, as means over Wulff shapes, against 17 measured on oxides, nearly all by calorimetry on powders: 28% off on average (our mark is 25%), and 7 are too large in size; the changes between them are 79% off (mark 50%), and 37 of 49 go the right way. This missed our marks. The measurements disagree too: monoclinic ZrO2 has 3.45 J/m² by its heat of solution (Radha et al., 2009), and 1.93 by that of adsorbing water (Drazin and Castro, 2015). r²SCAN+rVV10's shifts of the outer atoms, against 18 from diffraction on TiO2, Al2O3, MgO and ZnO: 64% off on average (our mark is 40%), and 12 are too large in size; 16 of 18 have the right sign. This missed our marks. A search with twice the effort, from another seed, found a lower form, by over 0.02 J/m², in 0 of 40 bare films that keep their phase. The largest gain was 0.00 J/m², or 0% of their mean surface energy. The records give the forms so found, but a film with no such start may have missed as much."], "members": [{"member": "HfO2", "note": "It has left its phase, as it was cut.", "r²SCAN+rVV10": 877.9, "r²SCAN": 761.3, "PBEsol": 696.4, "LDA": 780.2, "one-shot HSE06": 682.7, "HSE06": 681.9}, {"member": "ZrO2", "note": "It has left its phase, as it was cut.", "r²SCAN+rVV10": 804.3, "r²SCAN": 694.7, "PBEsol": 633.0, "LDA": 708.1, "one-shot HSE06": 625.0, "HSE06": 623.0}, {"member": "Hf0.5Zr0.5O2", "note": "It has left its phase, as it was cut.", "r²SCAN+rVV10": 840.4, "r²SCAN": 727.3, "PBEsol": 664.6, "LDA": 744.0, "one-shot HSE06": 654.2, "HSE06": 652.7}], "agreement": {"margin": 7.0, "all methods": {"on_each_member's_sign": {"agree": 3, "disagree": 0}, "on_each_pair's_order": {"agree": 3, "disagree": 0}}, "r²SCAN against r²SCAN+rVV10": {"on_each_member's_sign": {"agree": 3, "disagree": 0}, "on_each_pair's_order": {"agree": 3, "disagree": 0}, "mean_difference": -113.0, "mean_absolute_difference_as_percent_of_the_mean_size": 13.5, "mean_absolute_difference_in_changes_between_members_as_percent_of_their_mean_size": 9.5}, "PBEsol against r²SCAN+rVV10": {"on_each_member's_sign": {"agree": 3, "disagree": 0}, "on_each_pair's_order": {"agree": 3, "disagree": 0}, "mean_difference": -176.0, "mean_absolute_difference_as_percent_of_the_mean_size": 21.0, "mean_absolute_difference_in_changes_between_members_as_percent_of_their_mean_size": 13.9}, "LDA against r²SCAN+rVV10": {"on_each_member's_sign": {"agree": 3, "disagree": 0}, "on_each_pair's_order": {"agree": 3, "disagree": 0}, "mean_difference": -96.8, "mean_absolute_difference_as_percent_of_the_mean_size": 11.5, "mean_absolute_difference_in_changes_between_members_as_percent_of_their_mean_size": 2.0}, "one-shot HSE06 against r²SCAN+rVV10": {"on_each_member's_sign": {"agree": 3, "disagree": 0}, "on_each_pair's_order": {"agree": 3, "disagree": 0}, "mean_difference": -187.0, "mean_absolute_difference_as_percent_of_the_mean_size": 22.2, "mean_absolute_difference_in_changes_between_members_as_percent_of_their_mean_size": 21.6}, "HSE06 against r²SCAN+rVV10": {"on_each_member's_sign": {"agree": 3, "disagree": 0}, "on_each_pair's_order": {"agree": 3, "disagree": 0}, "mean_difference": -188.0, "mean_absolute_difference_as_percent_of_the_mean_size": 22.4, "mean_absolute_difference_in_changes_between_members_as_percent_of_their_mean_size": 20.0}}}, {"quantity": "the film's gap, in eV", "methods_and_checks": ["Single points, in VASP unless another code is named, on r²SCAN+rVV10 structures that the learned potential PET-MAD searched, at 0 K with static nuclei. One-shot HSE06 is HSE06's energy and levels on r²SCAN+rVV10's orbitals, without self-consistency. The crystals' ionisation energies in HSE06, one-shot or self-consistent, against 9 from photoemission on oxides and GaN: 7% off on average (our mark is 10%), and 3 are too large in size; the changes between them are 71% off (mark 50%), and 24 of 27 go the right way. This missed our marks. A search with twice the effort, from another seed, found a lower form, by over 0.02 J/m², in 0 of 40 bare films that keep their phase. The largest gain was 0.00 J/m², or 0% of their mean surface energy. The records give the forms so found, but a film with no such start may have missed as much. One-shot gaps are wider than self-consistent ones by 10% in TiO2, 32% in CeO2, and within 5% of them in our other compounds that had both."], "members": [{"member": "HfO2", "note": "It has left its phase, as it was cut.", "r²SCAN+rVV10": 5.21, "one-shot HSE06": 6.47, "HSE06": 6.37}, {"member": "ZrO2", "note": "It has left its phase, as it was cut.", "r²SCAN+rVV10": 4.59, "one-shot HSE06": 5.8, "HSE06": 5.71}, {"member": "Hf0.5Zr0.5O2", "note": "It has left its phase, as it was cut.", "r²SCAN+rVV10": 4.69, "one-shot HSE06": 5.9, "HSE06": 5.81}], "agreement": {"margin": 0.05, "all methods": {"on_each_member's_sign": {"agree": 3, "disagree": 0}, "on_each_pair's_order": {"agree": 3, "disagree": 0}}, "one-shot HSE06 against r²SCAN+rVV10": {"on_each_member's_sign": {"agree": 3, "disagree": 0}, "on_each_pair's_order": {"agree": 3, "disagree": 0}, "mean_difference": 1.23, "mean_absolute_difference_as_percent_of_the_mean_size": 25.4, "mean_absolute_difference_in_changes_between_members_as_percent_of_their_mean_size": 8.1}, "HSE06 against r²SCAN+rVV10": {"on_each_member's_sign": {"agree": 3, "disagree": 0}, "on_each_pair's_order": {"agree": 3, "disagree": 0}, "mean_difference": 1.13, "mean_absolute_difference_as_percent_of_the_mean_size": 23.5, "mean_absolute_difference_in_changes_between_members_as_percent_of_their_mean_size": 6.5}}}, {"quantity": "the mean strain of the free lattice, in per cent", "methods_and_checks": ["Single points, in VASP unless another code is named, on r²SCAN+rVV10 structures that the learned potential PET-MAD searched, at 0 K with static nuclei. One-shot HSE06 is HSE06's energy and levels on r²SCAN+rVV10's orbitals, without self-consistency. It hasn't been checked against measurements. A search with twice the effort, from another seed, found a lower form, by over 0.02 J/m², in 0 of 40 bare films that keep their phase. The largest gain was 0.00 J/m², or 0% of their mean surface energy. The records give the forms so found, but a film with no such start may have missed as much."], "members": [{"member": "HfO2", "note": "It has left its phase, as it was cut.", "r²SCAN+rVV10": -5.99}, {"member": "ZrO2", "note": "It has left its phase, as it was cut.", "r²SCAN+rVV10": -5.83}, {"member": "Hf0.5Zr0.5O2", "note": "It has left its phase, as it was cut.", "r²SCAN+rVV10": -5.9}]}]}